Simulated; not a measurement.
{"formula": "SrMgIn6", "space_group": "P4/mmm", "property": "electric field gradients and quadrupole couplings", "method": {"name": "r²SCAN", "program": "dft", "known_error": "In our tests on 74 crystals, 83 quadrupole couplings of various elements lay typically 10% from the measured ones, and within 25% four times in five, though small ones can be far off."}, "notes": ["The gradients are for atoms at rest. Vzz is the tensor's principal value of largest size. A coupling is the size of eQVzz/h, for the isotope's tabulated quadrupole moment Q (Stone, IAEA, INDC(NDS)-0833, 2021). A site's number counts its element's sites in the structure's order.", "Spin–orbit coupling is left out, which can move the gradients at and beside In. In our tests it moved some heavy elements' by next to nothing, and Bi's in Bi₂Se₃ by over half."], "caution": "Some of these results are doubtful; see the notes after them.", "structure": {"cell": {"a": 4.645, "c": 10.501}, "sites": [["Sr", "1a", 0, 0, 0], ["Mg", "1b", 0, 0, 0.5], ["In", "2h", 0.5, 0.5, 0.1356], ["In", "4i", 0, 0.5, 0.3144]], "relaxed_in": "r²SCAN", "starting_structure": "a calculated one from the Alexandria database"}, "values": {"sites": {"Sr": {"Vzz_1e21_V_per_m2": 2.74, "asymmetry": 0.0, "isotope": "87Sr", "quadrupole_coupling_size_MHz": 20.2, "highest_NQR_line_MHz": 3.37}, "Mg": {"Vzz_1e21_V_per_m2": -0.77, "asymmetry": 0.0, "isotope": "25Mg", "quadrupole_coupling_size_MHz": 3.72, "highest_NQR_line_MHz": 1.12}, "In1": {"Vzz_1e21_V_per_m2": 0.89, "asymmetry": 0.0, "Vzz_axis": "along c (towards a neighbouring In)", "isotope": "115In", "quadrupole_coupling_size_MHz": 16.5, "highest_NQR_line_MHz": 2.76}, "In2": {"Vzz_1e21_V_per_m2": -3.61, "asymmetry": 0.01, "Vzz_axis": "along c", "isotope": "115In", "quadrupole_coupling_size_MHz": 67.4, "highest_NQR_line_MHz": 11.2}}}, "ground_state": {"method": "r²SCAN", "program": "dft", "energy_above_hull_meV_per_atom": 59, "magnetic_order": "none"}, "notes_on_the_results": {"notes": ["At In1, a coarser mesh of k-points changes the gradient by 6%.", "By Löwdin's projections, In1's p orbital along the axis of Vzz holds 0.71 electrons, and the two across it 0.75 each on average; In2's p orbital along the axis of Vzz holds 0.78 electrons, and the two across it 0.65 each on average. These counts move charge from anions to cations, so they compare only between sites with like neighbours, and to about 0.03 electron. In our tests an imbalance of under 0.2 electron followed the gradient poorly.", "At Sr and Mg, a coarser mesh of k-points may change the gradient by up to a quarter, or by 0.04 × 10²¹ V/m² where it is small."]}, "run_times": {"this_property": ["r²SCAN single point with electric field gradients (8 atoms, 1,690 k-points): 19 s on 16 vCPUs (Intel Xeon).", "r²SCAN single point with electric field gradients (8 atoms, 784 k-points): 34 s on 4 vCPUs (Intel Xeon).", "r²SCAN single point (8 atoms, 384 k-points): 31 s on 4 vCPUs (Intel Xeon).", "Together these used 9.4 vCPU-minutes."]}}